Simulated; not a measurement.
{"formula": "Ca(BH4)2", "space_group": "P4_2/m", "property": "relaxed structure and formation energy", "method": {"name": "r²SCAN", "program": "dft", "known_error": "On compounds other than oxides and halides in our tests, it missed measured formation enthalpies by 0.06 eV per atom and volumes by 1.6% on average. Its competing phases and elements may have used any of our builds. Put on one zero, their energies agreed within 0.13 meV per atom in nine of ten, but about one magnetic run in fifty ended in another state."}, "notes": ["The hull is built from a list of measured and predicted phases of these elements, in the same method. Most of those were relaxed by a learned potential and then loosely by DFT, which in a few left the potential's cell as it was.", "The formation energy leaves out zero-point energy, which matters with so much hydrogen.", "A label such as H1 counts that element's sites, in the structure's order.", "The formation energy is relative to fcc Ca, α-rhombohedral B and H₂ molecules.", "The gap in r²SCAN is typically 20 to 30% too narrow, by our tests."], "values": {"formation_energy_eV_per_atom": -0.396, "energy_above_hull_meV_per_atom": 9, "cohesive_energy_eV_per_atom": 3.41, "band_gap_eV": 5.69, "gap_is_direct": false, "least_direct_gap_eV": 5.81, "density_g_per_cm3": 1.19, "volume_Å3_per_atom": 8.88, "magnetic_order": "none", "dimensions_of_bonding": 3, "is_polar": false, "nearest_neighbours_Å": {"B–H": 1.21, "Ca–H": 2.28}, "neighbours": {"Ca": "10 H (2 at 2.28, 4 at 2.43 and 4 at 2.45 Å)", "B": "4 H (2 at 1.21 and 2 at 1.22 Å)", "H1": "1 B at 1.21 Å and 1 Ca at 2.28 Å", "H2": "1 B at 1.21 Å and 2 Ca at 2.45 Å", "H3": "1 B at 1.22 Å and 1 Ca at 2.43 Å"}, "lowest_mixture_of_other_formulas": [{"formula": "H2", "share_of_atoms": 0.394}, {"formula": "CaB12H12", "space_group": "C2/c", "share_of_atoms": 0.379, "formation_energy_eV_per_atom": -0.361, "structure_is_from": "the Materials Project"}, {"formula": "CaH2", "space_group": "Pnma", "share_of_atoms": 0.227, "formation_energy_eV_per_atom": -0.673, "structure_is_from": "the Materials Project"}], "energy_above_that_mixture_meV_per_atom": -106}, "measured": ["Measured on Ca(BH4)2 (phase not stated): density 1.069 g/cm³."], "structure": {"cell": {"a": 6.685, "c": 4.373}, "sites": [["Ca", "2c", 0, 0.5, 0], ["B", "4j", 0.2792, 0.1844, 0], ["H", "4j", 0.0981, 0.1734, 0], ["H", "4j", 0.3336, 0.0111, 0], ["H", "8k", 0.2733, 0.6599, 0.2742]], "relaxed_in": "r²SCAN", "before_relaxation": {"source": "a calculated one from the Materials Project", "space_group": "P-4", "cell": {"a": 6.993, "c": 4.35}, "sites": [["Ca", "2g", 0, 0.5, 0.2471], ["B", "4h", 0.1851, 0.2999, 0.7472], ["H", "4h", 0.0116, 0.3292, 0.7454], ["H", "4h", 0.1255, 0.8024, 0.24], ["H", "4h", 0.2617, 0.362, 0.5149], ["H", "4h", 0.2624, 0.3749, 0.9689]]}}, "notes_on_the_results": {"notes": ["DFT reaches this structure both by itself and after a learned potential has taken the relaxation's first steps. No distortion of lower symmetry was looked for, except any that an order of spins or orbitals brings, so the crystal may be unstable against one.", "The crystal's relaxation began in space group P-4 with 22 atoms in the primitive cell, and ended within 0.03 Å of the higher symmetry of space group P4_2/m.", "Through its 10 H, Ca shares edges with 2 Ca and 4 B, and corners with 2 B. Through its 4 H, B shares edges with 2 Ca, and a corner with 1 Ca.", "The crystal lies 9 meV per atom above another structure of this formula, one from the Materials Project in space group Fddd. That structure has a formation energy of −0.404 eV per atom and 9.5 Å³ per atom, and is listed with 22 atoms in its primitive cell. On its own mesh of k-points, that structure's gap is 5.4 eV in r²SCAN. The Materials Project or the COD lists a sample in that space group.", "No moments survive from a start with parallel spins.", "The band gap is indirect, from M to R. The least direct gap lies at M."]}, "run_times": {"relaxation_and_ground_state": ["The learned potential PET-MAD, first guess at the structure, which DFT may not use (22 atoms): 17 s on 4 vCPUs (AMD EPYC).", "r²SCAN single point, 2 runs (22 atoms, 48 k-points, spin-polarised): 9 to 10 s each on 4 vCPUs (AMD EPYC).", "r²SCAN relaxation, 2 runs (22 atoms, 7 steps): 11 s (24 k-points) and 14 s (48 k-points) on 4 vCPUs (AMD EPYC).", "r²SCAN relaxation (22 atoms, 192 k-points, 2 steps): 8 s on 16 vCPUs (AMD EPYC).", "r²SCAN single point with band energies (22 atoms, 48 k-points, bands at 58 k-points): 7 s on 16 vCPUs (AMD EPYC).", "r²SCAN single point with band energies (22 atoms, 48 k-points, bands at 11 k-points): 6 s on 4 vCPUs (AMD EPYC).", "Together these used 8.5 vCPU-minutes."]}}